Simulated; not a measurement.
{"formula": "TaMo3B2C2", "space_group": "Amm2", "property": "Bader charges", "method": {"name": "r²SCAN, with Bader's analysis of the density", "program": "our DFT code", "known_error": "In our tests on over 100 crystals, our DFT code's and VASP's mean charges of an element differed by 0.01 e in the median, and by about 0.3 e at most, in perchlorates, where our DFT code's match a calculation with all the electrons."}, "notes": ["Sites are numbered by element in the order of the structure's list, and are given only where an element's atoms differ by 0.05 e or more.", "A Bader charge is not an oxidation state: in a salt it's usually smaller, and in an alloy it also counts how the atoms share the space.", "Our own script averages the atoms' charges, and gives any maximum of the density on a bond between two like atoms of a non-metal or metalloid to those atoms.", "Electrons between the atoms, as in an electride, count as an atom's unless the density has a maximum there.", "The values leave out spin–orbit coupling."], "structure": {"cell": {"a": 3.093, "b": 3.117, "c": 17.464}, "sites": [["Ta", "2a", 0, 0, 0], ["Mo", "2a", 0, 0, 0.244], ["Mo", "2b", 0.5, 0, 0.3847], ["Mo", "2b", 0.5, 0, 0.6336], ["B", "2a", 0, 0, 0.8452], ["B", "2b", 0.5, 0, 0.7871], ["C", "2a", 0, 0, 0.1256], ["C", "2b", 0.5, 0, 0.5084]], "relaxed_in": "r²SCAN", "starting_structure": "a calculated one from the Materials Project"}, "values": {"mean_charges_e": {"Ta": 1.91, "Mo": 1.0, "B": -0.76, "C": -1.7}, "charges_of_unlike_sites_e": {"Mo1": 0.9, "Mo2": 0.76, "Mo3": 1.36, "C1": -1.58, "C2": -1.82}, "mean_basin_volumes_Å3": {"Ta": 10.9, "Mo": 12.1, "B": 8.3, "C": 10.2}}, "ground_state": {"method": "r²SCAN", "program": "our DFT code", "energy_above_hull_meV_per_atom": 34, "magnetic_order": "none"}, "run_times": {"this_property": ["Our DFT code, r²SCAN single point with Bader charges (8 atoms, 1,056 k-points): 36 s on 4 vCPUs (AMD EPYC)."]}}